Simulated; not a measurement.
{"film": "amorphous In–Ga–Zn oxide (In:Ga:Zn = 10:1:1)", "defect": "one H in an oxygen vacancy", "method": "Plane-wave PAW DFT in VASP 6.6.1, with the potentials In_d, Ga_d_GW, Zn, O and H, at 450 eV, in a periodic amorphous cell of about 72 metal atoms, made self-consistent at the one k-point (¼, ¼, ¼). Each run begins with a rough one in PBEsol, which in a charged cell gives a BRMIX warning, as it starts from neutral atoms. Every run is a single point at a structure that r²SCAN relaxed in our DFT code, in a cell that a learned potential had quenched. A defect's structure is a minimum from a search about one site. It needn't be the lowest there, nor its charge the stable one. The cell has one defect for about 100 O, and a uniform background cancels any charge. Its O are matched to the perfect film's by the least movement, which also names any vacant site, and a distance from the defect is from the nearest of that site and its H. r²SCAN and LAK are meta-GGAs, and HSE06 is a screened hybrid. A hyperfine coupling, as ESR or ENDOR sees it, is between the cell's one unpaired electron and a nucleus, with the atoms at rest, scalar relativity and no spin–orbit coupling. It has an isotropic (Fermi contact) part and a dipolar one, and its principal values include both. The core's polarisation is included for O, and left out for the metals. The nuclear g-factors are 5.586 for ¹H, −0.758 for ¹⁷O, 1.231 for ¹¹⁵In, 1.344 for ⁶⁹Ga and 0.350 for ⁶⁷Zn, from PySCF's table. An atom's spin is that within its own sphere, so the atoms' spins add up to less than one, and H's small sphere holds only about 37% of a neutral H atom's. The spread is the share of the atoms over which the spin lies, by the participation ratio of their spins' sizes. The pattern's standard deviation is that in field of all the ESR lines together, resolved splittings included, from the couplings of all the cell's In, Ga and H, taken as those isotopes, over all directions, at a g of 2 and in a much greater field. It isn't one line's width, and where one nucleus gives most of it, ESR may see separate lines. In, Ga and Zn count as bonded to O within 2.65, 2.35 and 2.5 Å, and to H within 2.45, 2.2 and 2.25, and H to O within 1.3.", "film's_making": "The film is modelled by 7 cubic, periodic and stoichiometric cells of 177 atoms, with no surface and no hydrogen of their own. A learned potential cooled each from a melt, at 30 K/ps from 1,900 to 700 K, at no pressure. Most compositions were cooled more slowly, but those like this one then tend to crystallise. 1 more of this film's cells was dropped for beginning to crystallise. r²SCAN relaxed the cells to zero pressure, though a cube keeps a shear stress of about 1 GPa, and aged them: it put a vacancy (neutral, and +2) or a proton at each O, or a hydride beside each metal atom, relaxed, undid that and relaxed again, and kept any form that was over 0.04 eV lower with no O–O or metal–metal bond. A wider search can still find lower ones. A sputtered or ALD film isn't made so, and its structure may differ.", "known_errors": "Such a form is almost never the stable one, and many sites have none. Of about 2,100, 99% lay over the mean of the two neighbouring charges in HSE06, and a neutral H atom by 1.7 to 3.2 eV. In eight small radicals in r²SCAN, each element's largest principal values were on average within 3% of those of PySCF with all electrons. In another, whose spin lies in a p orbital of O, r²SCAN's isotropic part there was 50% too large, and HSE06's 4%. At a Zn with spin in its d shell, the core's term that is left out can exceed the isotropic coupling. In six defects' cells in r²SCAN, four k-points moved the largest isotropic coupling by at most 3%, though in three the gap closed, so a larger cell, which wasn't tried, might not hold the electron so. LAK's and HSE06's values are at r²SCAN's structure, and would differ at their own. No second code has repeated a film.", "lab_check": "Against the largest principal values at ten nuclei, of interstitial Zn in ZnSe, H in CaF₂, muonium in MgO and the radicals ZnH, GaO and InO, HSE06's median miss was 5%, with eight within 30%, which passes our bars of 15% and three quarters. r²SCAN's was 5%, and LAK's 6%. But the only Ga and In among them, in GaO and InO, were 46 and 68% too small in HSE06, 30 and 44% in r²SCAN, and 10 and 12% in LAK. We found no measured coupling of a vacancy, or in a film.", "series": "Hyperfine couplings: single H atoms in oxygen vacancies in amorphous In–Ga–Zn oxide (In:Ga:Zn = 10:1:1)", "cell": {"name": "cell 7, site 116", "atoms_with_no_defect": "In60 Ga6 Zn6 O105", "side_Å": 13.43, "film's_density_g/cm³": 6.57}, "charge": "0", "hydrogen_is": "H on metal", "metals_about_the_vacant_site_in_the_perfect_film": "In3Ga", "atoms_within_4_Å_of_the_defect_or_described_below,_by_their_numbers_in_this_cell,_xyz_in_Å": "the vacant site: -0.01 -0.32 0.26; H 176: 0.00 0.00 0.00; Ga 62: -0.49 1.27 0.92; In 16: 1.11 -0.59 -1.76; In 32: -2.20 -0.80 -0.73; O 96: -2.39 1.06 0.16; O 81: 1.42 1.59 1.60; O 87: 1.43 -2.34 -0.69; O 168: -1.00 -0.80 -2.42; In 51: 1.60 -2.31 1.35; O 156: -1.73 -2.59 0.12; O 74: -1.00 0.98 2.69; O 160: 0.79 1.31 -2.60; O 104: -0.58 3.05 0.43; O 77: 3.10 0.20 -1.32; In 22: 3.17 1.21 0.55; O 139: -1.10 -2.10 3.07; Zn 71: -2.52 -2.58 1.87; Zn 70: -0.53 0.86 -3.82; In 26: 0.82 1.34 3.76; O 99: 2.52 3.02 -0.65; In 41: 5.64 -4.02 1.51; In 2: 2.49 -3.37 -2.21; In 38: 4.27 -3.82 5.43; O 75: 1.04 -3.99 2.67", "about_this_form": ["In r²SCAN this form's highest filled level lies over the conduction edge or within 0.3 eV of it, so in a larger cell the band may take its electrons."], "electrons": "one more than O²⁻, OH⁻, H⁻ and H₂ need", "spin's_spread": {"r²SCAN": 0.024, "LAK": 0.024, "HSE06": 0.02}, "atom_with_the_most_spin_in_its_sphere": {"r²SCAN": "In 51", "LAK": "In 51", "HSE06": "In 51"}, "nuclei,_which_are_any_H_and_the_atoms_with_the_most_spin_or_contact_density": [{"nucleus": "¹H of atom 176", "neighbours_(and_how_many_O_each_metal_has)": "Ga at 1.64 Å (4 O), In at 2.16 Å (5 O); nearest O at 2.61 and 2.66 Å", "spin_in_s,_p_and_d": {"r²SCAN": "0.006 0.000 0.000", "LAK": "0.006 0.000 0.000", "HSE06": "0.005 0.000 0.000"}, "isotropic_coupling_MHz": {"r²SCAN": 24.5, "LAK": 23.9, "HSE06": 19.7}, "principal_values_MHz": {"r²SCAN": [21.9, 22.7, 29.0], "LAK": [21.3, 22.1, 28.3], "HSE06": [16.9, 17.7, 24.6]}}, {"nucleus": "¹¹⁵In of atom 51", "neighbours": "O at 2.05, 2.20 and 2.20 Å; nearest metal Zn at 2.90 Å", "from_the_defect_Å": 2.78, "in_the_perfect_film": "O at 2.05, 2.14, 2.16, 2.18 and 2.26 Å; nearest metal Zn at 3.03 Å", "moved_from_there_Å": 1.35, "spin_in_s,_p_and_d": {"r²SCAN": "0.209 0.092 -0.001", "LAK": "0.221 0.094 -0.005", "HSE06": "0.242 0.088 0.003"}, "isotropic_coupling_MHz": {"r²SCAN": 6703, "LAK": 7065, "HSE06": 6979}, "principal_values_MHz": {"r²SCAN": [6612, 6613, 6884], "LAK": [6966, 6968, 7263], "HSE06": [6883, 6886, 7167]}}, {"nucleus": "¹⁷O of atom 87", "neighbours_(and_how_many_O_each_metal_has)": "In at 2.05 Å (3 O), In at 2.08 Å (5 O), In at 2.12 Å (5 O)", "from_the_defect_Å": 2.66, "in_the_perfect_film": "In at 2.05 Å (5 O), In at 2.11 Å (5 O), In at 2.12 Å (6 O)", "moved_from_there_Å": 0.14, "spin_in_s,_p_and_d": {"r²SCAN": "0.007 0.071 0.000", "LAK": "0.007 0.074 0.000", "HSE06": "0.008 0.071 0.000"}, "isotropic_coupling_MHz": {"r²SCAN": -60.1, "LAK": -63.2, "HSE06": -64.3}, "principal_values_MHz": {"r²SCAN": [-45.9, -46.6, -88.0], "LAK": [-49.7, -50.1, -89.8], "HSE06": [-49.5, -50.6, -92.8]}}, {"nucleus": "¹⁷O of atom 75", "neighbours_(and_how_many_O_each_metal_has)": "Ga at 1.90 Å (4 O), Zn at 2.03 Å (5 O), In at 2.20 Å (3 O), In at 2.29 Å (5 O)", "from_the_defect_Å": 4.51, "in_the_perfect_film": "Ga at 1.91 Å (4 O), Zn at 2.00 Å (4 O), In at 2.16 Å (5 O), In at 2.32 Å (5 O)", "moved_from_there_Å": 0.3, "spin_in_s,_p_and_d": {"r²SCAN": "0.005 0.052 0.000", "LAK": "0.005 0.054 0.000", "HSE06": "0.006 0.053 0.000"}, "isotropic_coupling_MHz": {"r²SCAN": -47.3, "LAK": -48.0, "HSE06": -50.3}, "principal_values_MHz": {"r²SCAN": [-36.8, -36.9, -68.1], "LAK": [-37.8, -38.2, -68.0], "HSE06": [-39.5, -39.5, -71.8]}}, {"nucleus": "¹¹⁵In of atom 41", "neighbours": "O at 2.09, 2.10, 2.18, 2.21, 2.26 and 2.51 Å; nearest metal Zn at 2.96 Å", "from_the_defect_Å": 6.87, "in_the_perfect_film": "O at 2.08, 2.12, 2.13, 2.18, 2.30 and 2.44 Å; nearest metal Zn at 3.00 Å", "moved_from_there_Å": 0.11, "spin_in_s,_p_and_d": {"r²SCAN": "0.005 0.004 0.001", "LAK": "0.005 0.004 0.001", "HSE06": "0.006 0.004 0.001"}, "isotropic_coupling_MHz": {"r²SCAN": 160, "LAK": 134, "HSE06": 149}, "principal_values_MHz": {"r²SCAN": [155, 156, 169], "LAK": [129, 130, 143], "HSE06": [144, 144, 159]}}, {"nucleus": "¹¹⁵In of atom 2", "neighbours": "O at 2.06, 2.07, 2.12, 2.16 and 2.17 Å; nearest metal In at 3.14 Å", "from_the_defect_Å": 4.66, "in_the_perfect_film": "O at 2.06, 2.07, 2.11, 2.15 and 2.19 Å; nearest metal In at 3.15 Å", "moved_from_there_Å": 0.04, "spin_in_s,_p_and_d": {"r²SCAN": "0.003 0.003 0.001", "LAK": "0.003 0.003 0.001", "HSE06": "0.004 0.003 0.001"}, "isotropic_coupling_MHz": {"r²SCAN": 102, "LAK": 89, "HSE06": 96}, "principal_values_MHz": {"r²SCAN": [98, 99, 110], "LAK": [84, 85, 98], "HSE06": [91, 92, 105]}}, {"nucleus": "¹¹⁵In of atom 38", "neighbours": "O at 2.06, 2.10, 2.12, 2.15, 2.21 and 2.55 Å; nearest metal Zn at 2.92 Å", "from_the_defect_Å": 7.58, "in_the_perfect_film": "O at 2.09, 2.10, 2.12, 2.12 and 2.21 Å; nearest metal In at 3.13 Å", "moved_from_there_Å": 0.38, "spin_in_s,_p_and_d": {"r²SCAN": "0.002 0.000 0.000", "LAK": "0.001 0.001 0.000", "HSE06": "0.001 0.000 0.000"}, "isotropic_coupling_MHz": {"r²SCAN": 47.0, "LAK": 38.1, "HSE06": 40.9}, "principal_values_MHz": {"r²SCAN": [46.3, 46.4, 48.4], "LAK": [37.3, 37.3, 39.7], "HSE06": [40.2, 40.3, 42.2]}}], "ESR_pattern's_standard_deviation_mT": {"whole": {"r²SCAN": 688.2, "LAK": 725.3, "HSE06": 716.5}, "without_the_nucleus_that_adds_most": {"r²SCAN": 21.6, "LAK": 18.1, "HSE06": 19.7}}, "run_times": ["r²SCAN single point with spin, and hyperfine couplings, in VASP (177 atoms): 1,531 s on 16 vCPUs (Intel Xeon).", "LAK single point with spin, and hyperfine couplings, in VASP (177 atoms): 3,224 s on 16 vCPUs (AMD EPYC).", "HSE06 single point with spin, and hyperfine couplings, in VASP (177 atoms): 3,730 s on 32 vCPUs (AMD EPYC)."]}